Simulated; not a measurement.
{"formula": "CsCuS4", "space_group": "P2_12_12_1", "property": "point defect", "of": {"defect": "interstitial H"}, "method": {"name": "HSE06 supercell at one k-point, with the atoms held where r²SCAN+rVV10 left them after a search in PBEsol, and corrected for its size", "program": "VASP 6.6.1, with our DFT code for the band gap and the permittivities, and pydefect 0.10.1 for the correction"}, "notes": ["Charges from +1 to −1 were calculated, in a supercell of 48 atoms whose images lie 10.2 Å apart. There, at one mean-value k-point, away from Γ, VASP relaxed twelve defect structures with PBEsol, and then, with r²SCAN+rVV10, the best at each charge that the defect held. A relaxation stops, often at its first step in the second functional, once it is predicted to gain under 4 meV more in the first or 8 meV in the second, and that gain is counted. One that runs out of steps may have up to 50 meV left. The size correction (after Kumagai and Oba) uses a static permittivity of 5.4 to 8.6 by axis.", "Only its likeliest places were calculated, so a lower one may have been missed. Only the nearest neighbours are listed, so longer bonds may be left out.", "The remaining notes are on the crystal's structure and ground state.", "r²SCAN+rVV10 puts Cu's and Ag's filled d levels too high, so such a compound's gap is typically 0.6 to 1.1 eV too narrow, and can close."], "caution": "Some of these results are doubtful; see the notes after them.", "values": {"host_band_gap_eV": 2.85, "stable_charges": [1, 0, -1], "transition_levels": [{"charges": "+1/0", "above_valence_band_eV": 0.74, "below_conduction_band_eV": 2.11}, {"charges": "0/-1", "above_valence_band_eV": 1.07, "below_conduction_band_eV": 1.77}]}, "structure": {"cell": {"a": 5.208, "b": 8.713, "c": 13.472}, "sites": [["Cs", "4a", 0.1633, 0.0713, 0.3353], ["Cu", "4a", 0.0338, 0.1423, 0.0623], ["S", "4a", 0.0682, 0.568, 0.9239], ["S", "4a", 0.1212, 0.706, 0.5926], ["S", "4a", 0.1506, 0.3597, 0.8486], ["S", "4a", 0.1818, 0.9007, 0.0963]], "relaxed_in": "r²SCAN+rVV10", "starting_structure": "a measured one from the Crystallography Open Database"}, "ground_state": {"method": "r²SCAN+rVV10", "program": "our DFT code", "energy_above_hull_meV_per_atom": 5, "magnetic_order": "none"}, "notes_on_the_results": {"notes": ["VASP then ran HSE06 on three of the defect's structures and on the perfect cell, with the atoms held. Those are the states that were stable in r²SCAN or might become so, and the hybrid hasn't tested any other charge. The valence-band top is the perfect cell's highest level, moved by r²SCAN's step from its k-point to the true top, and the gap of 2.8 eV is HSE06's by our DFT code.", "As the Fermi level rises through the gap, the defect's charge goes from +1 to 0, then −1. (+1/0) lies 0.74 eV above the valence-band top and 2.11 eV below the conduction-band bottom. (0/−1) lies 1.07 eV above the valence-band top and 1.77 eV below the conduction-band bottom.", "Counting from the valence-band top, the study from r²SCAN+rVV10's energies, in the same gap, has (+1/0) at 0.61 eV; (0/−1) at 1.23 eV.", "At a charge of +1, it has 1 S at 1.35 Å. At a charge of 0, with one unpaired electron and 73% of the atoms' spin on one Cu and three S, it has 1 S at 1.41 Å. At a charge of −1, it has 1 S at 1.40 Å.", "HSE06 often makes so wide a gap too narrow, by a few tenths of an eV or, in the widest, by over 2 eV, so levels may lie further from one edge or both than is given, and one just inside the true gap may be missed."], "on_the_method": {"known_error": "This sort of defect wasn't checked systematically, but donors' levels deeper than 0.1 eV were 0.3 eV from measured ones on average, and anion vacancies' 0.5 eV."}}, "run_times": {"this_property": ["Our DFT code, r²SCAN single point (24 atoms, 16 k-points): 16 s on 4 vCPUs (AMD EPYC).", "Our DFT code, r²SCAN single point (24 atoms, 60 k-points): 18 s on 16 vCPUs (AMD EPYC).", "Our DFT code, r²SCAN single point with band energies, 3 runs (24 atoms, 16 k-points): from 12 s (bands at 19 k-points) to 35 s (bands at 48 k-points) on 16 vCPUs (AMD EPYC), summing to 64 s.", "Our DFT code, HSE06 single point with band energies (24 atoms, 20 k-points, bands at 3 k-points): 5.0 min on 32 vCPUs (Intel Xeon).", "Our DFT code, r²SCAN single point with band energies (24 atoms, 54 k-points, bands at 4 k-points): 11 s on 16 vCPUs (AMD EPYC).", "Our DFT code, r²SCAN DFPT Γ-point phonons, permittivity and Born charges with their ground state (24 atoms, 30 k-points, further k-points of its own for the field's response): 2.4 min on 16 vCPUs (AMD EPYC).", "pydefect, finite-size charge corrections, 14 runs: 2 to 4 s each on 4 vCPUs (AMD EPYC), summing to 34 s.", "Its runs, timed or not, include those on the perfect crystal, and the semilocal search for the defect's structures."]}}